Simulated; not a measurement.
{"formula": "C11H8Fe2O7S2", "space_group": "P-1", "property": "Bader charges", "method": {"name": "r²SCAN+rVV10, with Bader's analysis of the density", "program": "our DFT code", "known_error": "In our tests on over 100 crystals, our DFT code's and VASP's mean charges of an element differed by 0.01 e in the median, and by about 0.3 e at most, in perchlorates, where our DFT code's match a calculation with all the electrons."}, "notes": ["Sites are numbered by element in the order of the structure's list, and are given only where an element's atoms differ by 0.05 e or more.", "A Bader charge is not an oxidation state: in a salt it's usually smaller, and in an alloy it also counts how the atoms share the space.", "Our own script averages the atoms' charges, and gives any maximum of the density on a bond between two like atoms of a non-metal or metalloid to those atoms.", "The remaining notes are on the crystal's structure and ground state.", "In a crystal of molecules, the gap in r²SCAN+rVV10 was typically 35 to 45% narrower than by G₀W₀ in our tests."], "values": {"mean_charges_e": {"Fe": 0.8, "H": 0.06, "C": 0.62, "O": -1.18, "S": -0.3}, "charges_of_unlike_sites_e": {"H1": 0.04, "H2": 0.05, "H3": 0.05, "H4": 0.04, "H5": 0.06, "H6": 0.06, "H7": 0.06, "H8": 0.1, "C1": 1.0, "C2": 1.02, "C3": 1.01, "C4": 1.0, "C5": 1.0, "C6": 0.44, "C7": 0.46, "C8": -0.1, "C9": 0.07, "C10": -0.12, "C11": 0.99, "O1": -1.19, "O2": -1.19, "O3": -1.19, "O4": -1.2, "O5": -1.2, "O6": -1.2, "O7": -1.06}, "mean_basin_volumes_Å3": {"Fe": 9.4, "H": 6.3, "C": 8.9, "O": 18.7, "S": 22.9}}, "structure": {"cell": {"a": 8.578, "b": 9.172, "c": 10.065, "alpha": 99.62, "beta": 93.9, "gamma": 111.62}, "sites": [["Fe", "2i", 0.0854, 0.4487, 0.2337], ["Fe", "2i", 0.2881, 0.3142, 0.205], ["H", "2i", 0.2779, 0.8673, 0.2262], ["H", "2i", 0.2929, 0.8536, 0.4016], ["H", "2i", 0.2835, 0.0235, 0.5901], ["H", "2i", 0.3118, 0.0134, 0.7654], ["H", "2i", 0.3965, 0.3424, 0.6072], ["H", "2i", 0.4255, 0.3371, 0.8667], ["H", "2i", 0.4528, 0.7649, 0.074], ["H", "2i", 0.5018, 0.7603, 0.4978], ["C", "2i", 0.0099, 0.6054, 0.249], ["C", "2i", 0.034, 0.6465, 0.6475], ["C", "2i", 0.0643, 0.686, 0.9028], ["C", "2i", 0.1999, 0.1672, 0.3022], ["C", "2i", 0.2054, 0.176, 0.048], ["C", "2i", 0.3625, 0.8753, 0.3154], ["C", "2i", 0.3769, 0.0482, 0.679], ["C", "2i", 0.463, 0.6919, 0.1471], ["C", "2i", 0.4795, 0.7829, 0.2903], ["C", "2i", 0.492, 0.6885, 0.397], ["C", "2i", 0.4995, 0.3302, 0.2165], ["O", "2i", 0.0524, 0.303, 0.7432], ["O", "2i", 0.1076, 0.7082, 0.5682], ["O", "2i", 0.1389, 0.0752, 0.3668], ["O", "2i", 0.1627, 0.7796, 0.9888], ["O", "2i", 0.1526, 0.0917, 0.9434], ["O", "2i", 0.3618, 0.6569, 0.7755], ["O", "2i", 0.5051, 0.0286, 0.3477], ["S", "2i", 0.2807, 0.5025, 0.0888], ["S", "2i", 0.3121, 0.5015, 0.3909]], "relaxed_in": "r²SCAN+rVV10", "starting_structure": "a measured one from the Crystallography Open Database"}, "ground_state": {"method": "r²SCAN+rVV10", "program": "our DFT code", "energy_above_hull_meV_per_atom": 309, "magnetic_order": "none"}, "notes_on_the_results": {"notes": ["The basins leave out 4% of the cell, where the density is under 0.001 electrons per bohr³.", "The remaining notes are on the crystal's structure and ground state.", "Its volume ends 6% smaller than in the measured structure from which it began. The calculation leaves out thermal and zero-point expansion."]}, "run_times": {"this_property": ["Our DFT code, r²SCAN+rVV10 single point with Bader charges (60 atoms, 60 k-points): 67 s on 16 vCPUs (Intel Xeon)."]}}